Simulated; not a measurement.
{"formula": "Zn2GeO4", "space_group": "R-3", "property": "the gap and the moments in HISS, a hybrid with two range separations", "method": {"name": "a middle-range hybrid, starting from the crystal as relaxed in r²SCAN", "program": "dft", "run_in": "HISS", "in_general": "HISS has exact exchange only at middle range (Lucero et al., 2012). Spin–orbit coupling and zero-point motion are left out. Allowing for those, in our tests it usually beat HSE06 in main-group semiconductors above 1.5 eV (tetrahedral ones mostly within 0.3), copper and silver halides, and wide-gap ionic crystals, though there it stays too narrow. Narrower gaps were too wide, and transition-metal oxides' by up to 3 eV. The DFT code gives the levels and the moments, and our own scripts find the band edges among them.", "caveats": ["The authors of HISS fitted its three parameters partly to the band gaps of a small set of solids, and this crystal may have been among them."]}, "notes": ["The DFT code calculated the crystal as relaxed in r²SCAN, with no atom moved, in HISS, which has exact exchange only at middle range, on PBE: at most 36%, where two electrons are 0.8 Å apart, and none where they meet or are far apart."], "values": {"band_gap_by_HISS_in_eV": 5.09, "excess_of_the_least_direct_gap_over_the_band_gap_by_HISS_in_eV": 0}, "structure": {"cell": {"a": 14.249, "c": 9.516}, "sites": [["Zn", "18f", 0.0215, 0.2117, 0.0843], ["Zn", "18f", 0.0243, 0.2152, 0.4172], ["Ge", "18f", 0.0196, 0.2143, 0.7498], ["O", "18f", 0.0027, 0.3279, 0.7485], ["O", "18f", 0.0842, 0.2088, 0.9037], ["O", "18f", 0.0877, 0.2106, 0.5976], ["O", "18f", 0.1015, 0.2142, 0.2501]], "relaxed_in": "r²SCAN", "starting_structure": "a measured one from the Crystallography Open Database"}, "notes_on_the_results": {"notes": ["Band gap (HISS): 5.09 eV, direct, at Γ. r²SCAN's own gap is 2.73 eV, and direct."]}, "run_times": {"this_calculation": ["HISS single point with band energies (42 atoms, 3×3×3 k-mesh, bands at 3 k-points): 6.5 min on 32 vCPUs (Intel Xeon)."]}}